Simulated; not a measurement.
{"series": "Loss of X from SbX2 as a radical, in the gas", "what_changes": "the ligand X", "about": "These values are gathered from the members' own records, and the series may have further members that aren't given here. A pair of members is compared in the methods that have both. The methods disagree on it if two put it in opposite orders, each by more than any stated margin, and it's otherwise too close to tell if one is within that margin. Signs are counted likewise. A percentage is null where the mean size is within the margin. Agreement between methods doesn't show that they're right.", "quantities": [{"quantity": "the reaction's enthalpy at 298 K, in kJ/mol", "methods_and_checks": ["Single points, in Gaussian bases, on PBE0-D3(BJ) structures, with shared vibrational and spin–orbit terms. CCSD(T) is in a triple-zeta basis, with MP2's correction to quadruple zeta. A member may never have been made. The check that follows covers only the members that are marked as within it. On 36 measured main-group bond enthalpies (nearly all to H, halogens or alkyls, and none of them to Ga or In), ωB97M-V is off by a mean of 10 kJ/mol (3.1%), and passes the marks that were set beforehand."], "members": [{"member": "SbH2 (X = H)", "note": "It's within the check.", "ωB97M-V": 260.1, "PBE0-D3(BJ)": 254.0, "r²SCAN-D4": 257.3, "ωB97M(2)": 259.9, "CCSD(T)": 257.2}, {"member": "SbMe2 (X = Me)", "note": "It's within the check.", "ωB97M-V": 225.6, "PBE0-D3(BJ)": 222.4, "r²SCAN-D4": 207.4, "ωB97M(2)": 228.0, "CCSD(T)": 219.4}, {"member": "SbEt2 (X = Et)", "note": "It's within the check.", "ωB97M-V": 210.1, "PBE0-D3(BJ)": 205.0, "r²SCAN-D4": 189.6, "ωB97M(2)": 214.7, "CCSD(T)": 208.9}, {"member": "SbF2 (X = F)", "note": "It's within the check.", "ωB97M-V": 441.2, "PBE0-D3(BJ)": 431.5, "r²SCAN-D4": 444.2, "ωB97M(2)": 440.0, "CCSD(T)": 431.2}, {"member": "SbCl2 (X = Cl)", "note": "It's within the check.", "ωB97M-V": 316.4, "PBE0-D3(BJ)": 318.6, "r²SCAN-D4": 320.9, "ωB97M(2)": 313.1, "CCSD(T)": 303.1}, {"member": "SbBr2 (X = Br)", "note": "It's within the check.", "ωB97M-V": 251.3, "PBE0-D3(BJ)": 265.5, "r²SCAN-D4": 267.5, "ωB97M(2)": 259.7, "CCSD(T)": 252.2}, {"member": "SbI2 (X = I)", "note": "It's within the check.", "ωB97M-V": 186.1, "PBE0-D3(BJ)": 205.6, "r²SCAN-D4": 201.9, "ωB97M(2)": 198.6, "CCSD(T)": 192.0}, {"member": "Sb(NMe2)2 (X = NMe2, dimethylamido)", "note": "In ωB97M-V the broken-symmetry singlet (a mixture of spins, with ⟨S²⟩ = 0.74 in ωB97M-V) of Sb(NMe2) is only 7 kJ/mol higher, which is too little to be sure of its spin.", "ωB97M-V": 203.2, "PBE0-D3(BJ)": 195.6, "r²SCAN-D4": 185.8, "ωB97M(2)": 212.0, "CCSD(T)": 206.6}, {"member": "Sb(OH)2 (X = OH, hydroxo)", "ωB97M-V": 333.4, "PBE0-D3(BJ)": 325.3, "r²SCAN-D4": 327.6, "ωB97M(2)": 337.4, "CCSD(T)": 327.8}], "agreement": {"margin": 4.0, "all methods": {"on_each_member's_sign": {"agree": 9, "disagree": 0}, "on_each_pair's_order": {"agree": 32, "disagree": 3, "too_close_to_tell": 1}}, "PBE0-D3(BJ) against ωB97M-V": {"on_each_member's_sign": {"agree": 9, "disagree": 0}, "on_each_pair's_order": {"agree": 33, "disagree": 2, "too_close_to_tell": 1}, "mean_difference": -0.433, "mean_absolute_difference_as_percent_of_the_mean_size": 3.1, "mean_absolute_difference_in_changes_between_members_as_percent_of_their_mean_size": 12.4}, "r²SCAN-D4 against ωB97M-V": {"on_each_member's_sign": {"agree": 9, "disagree": 0}, "on_each_pair's_order": {"agree": 32, "disagree": 3, "too_close_to_tell": 1}, "mean_difference": -2.8, "mean_absolute_difference_as_percent_of_the_mean_size": 4.3, "mean_absolute_difference_in_changes_between_members_as_percent_of_their_mean_size": 18.2}, "ωB97M(2) against ωB97M-V": {"on_each_member's_sign": {"agree": 9, "disagree": 0}, "on_each_pair's_order": {"agree": 34, "disagree": 0, "too_close_to_tell": 2}, "mean_difference": 4.0, "mean_absolute_difference_as_percent_of_the_mean_size": 1.9, "mean_absolute_difference_in_changes_between_members_as_percent_of_their_mean_size": 6.8}, "CCSD(T) against ωB97M-V": {"on_each_member's_sign": {"agree": 9, "disagree": 0}, "on_each_pair's_order": {"agree": 35, "disagree": 0, "too_close_to_tell": 1}, "mean_difference": -3.22, "mean_absolute_difference_as_percent_of_the_mean_size": 2.0, "mean_absolute_difference_in_changes_between_members_as_percent_of_their_mean_size": 8.2}}}, {"quantity": "the length of the bond that breaks, in Å", "methods_and_checks": ["Relaxed in PBE0-D3(BJ), in the DFT code. On 33 measured gas-phase bond lengths, PBE0-D3(BJ) is off by a mean of 0.009 Å (0.5%), and passes the marks that were set beforehand."], "members": [{"member": "SbH2 (X = H)", "PBE0-D3(BJ)": 1.712}, {"member": "SbMe2 (X = Me)", "PBE0-D3(BJ)": 2.16}, {"member": "SbEt2 (X = Et)", "PBE0-D3(BJ)": 2.174}, {"member": "SbF2 (X = F)", "PBE0-D3(BJ)": 1.904}, {"member": "SbCl2 (X = Cl)", "PBE0-D3(BJ)": 2.337}, {"member": "SbBr2 (X = Br)", "PBE0-D3(BJ)": 2.49}, {"member": "SbI2 (X = I)", "PBE0-D3(BJ)": 2.699}, {"member": "Sb(NMe2)2 (X = NMe2, dimethylamido)", "PBE0-D3(BJ)": 2.022}, {"member": "Sb(OH)2 (X = OH, hydroxo)", "PBE0-D3(BJ)": 1.963}]}]}